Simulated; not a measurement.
{"property": "formation energy and charge levels of a defect in a 2D semiconductor or insulator", "host": "monolayer SnS₂ (1T)", "formula": "SnS2", "defect": "an adatom of Br", "symbol": "Br_ad", "series": ["Adatoms on monolayer SnS₂, with what is put in changing", "Monolayers with Br as an adatom, with the host changing"], "method": "Plane-wave PAW DFT in our DFT code, on a free-standing monolayer that repeats only in its plane, with no symmetry and no vibrations. r²SCAN+rVV10 made 77 rough relaxations in a cell of 36 sites at one k-point, from different sites, remade bonds, random moves and net spins, and from the lowest neutral shapes among 120 relaxations in a learned potential. The search had no starts from the learned potential PET-MAD. In 3,051 other cases its starts gave a neutral form over 0.1 eV (4% of a typical gap) below the other first starts' in 1.0%, and such a form of another defect in 2.4%. That test covered only neutral states. r²SCAN+rVV10 relaxed the lowest few at each charge in the main cell of 108 sites at Γ, and HSE06, which has no dispersion here, relaxed the lowest few of those, and each charge's shape at the next. r²SCAN+rVV10 also tried HSE06's lowest. rev-vdW-DF2 relaxed only r²SCAN+rVV10's lowest, or failing that HSE06's. Each of these three functionals has its own lattice, which is held. Forces were brought under 0.025 eV/Å. The charges from −2 to +2 were tried. The screened hybrid is a single point on HSE06's structure. It is r²SCAN with a share of exact exchange that follows the sheet's calculated screening, from 13% at short range to 100% at long range. Spin–orbit coupling is only in the values that name it, which are single points with any moment along the normal. Each listed charge's lowest state in the main cell was tested by our DFT code's search for lower electronic states. A charged cell is corrected to a lone defect by our own form of the dielectric-slab correction (after Komsa and others, Phys. Rev. X 4, 031044), with r²SCAN+rVV10's static polarisabilities and the far atoms' potentials.", "lab_check_and_known_error": "This kind missed its lab check for levels, sites and ionisation energies, and passed it for the type of doping. The levels were measured by tunnelling in Mo and W dichalcogenides on substrates, while these sheets are free, and are themselves uncertain by 0.1 to 0.35 eV. With spin–orbit shifts added, HSE06's one-electron levels missed 21 measured depths by 0.30 eV on average (14% of the gap, against a mark of 10%), mostly by being shallower, and ordered 87% of clearly different pairs rightly. Its charge transition levels missed 12 by 0.29 eV (15%), the screened hybrid's by 0.27 (14%), and both ordered only 55% rightly. HSE06 had the measured type of doping in 24 of 26 cases, and the site, shape or spin in 10 of 14, some of them measured on thicker crystals, and two hosts' ionisation energies missed by 3% on average. Before doubtful measurements were set aside those were 25 of 29, 10 of 15 and, for three hosts, 6%. No formation energy was checked against a measurement. In r²SCAN+rVV10, and mostly in Mo and W dichalcogenides, a cell about twice as large moved formation energies and levels by 0.02 eV on average (under 1% of the mean energy or gap), though a shallow carrier's can move by 0.2. In that functional VASP repeated 49 formation energies to 0.02 eV on average (0.7% of their mean size), and 99 levels to under 0.01 eV (0.3% of the gap). In 59 cases from across this kind, a search with three times the starts found an HSE06 state that was over 0.1 eV lower (4% of a typical gap) at 10 of 195 charges, by up to 0.85 eV, though at none in a Mo or W dichalcogenide.", "definitions": "A defect counts as named while its guests stay near their sites and no other atom leaves its own by most of a bond. Other defects of the same atoms, such as swaps, weren't searched in full. Charge transition levels are thermodynamic, between the lowest shapes and spins found at each charge, and include the weakly screened energy of charging a sheet in vacuum. Of the band gaps, only the screened hybrid's and G₀W₀'s have that energy too, so a level just beyond another method's edge (a negative depth) can be inside a free sheet's gap. The screened hybrid's depths can be a few tenths of an eV too large, as its gap is mostly wider than G₀W₀'s and lacks spin–orbit coupling. A substrate or a dielectric would narrow the gap, and make donors and acceptors shallower. A carrier spreads over the cell if its mean weight on the outer half of the atoms is over 60% of that on all. A charge that is only such a carrier isn't counted, and a method that doesn't hold a charge has no value for its levels. A defect that is positive at mid-gap acts as a donor, and one that is negative as an acceptor, while a neutral one may still be a deep trap. There two charges are given where a level lies within 0.1 eV, and a neutral defect's spread carrier counts as given up. The screening length is 2π times the in-plane polarisability. One-electron levels are Kohn–Sham eigenvalues above that method's valence band, aligned by the far atoms with no charge correction. They're among the ten bands on either side of the last filled one, less those that spread over the cell. Without spin or spin–orbit coupling each holds two electrons. HSE06's solid reservoirs have r²SCAN+rVV10's cells, which are scaled to its own minimum unless they hold layers, chains or molecules. In a limit that is rich in one of the host's elements, the monolayer sets the other's, and no further compound is considered. A method in which the monolayer is unstable against its elements has no such limits. Heights count from the bent sheet, and nearest atoms are in Å from the defect's middle, with z along the normal. Moments are Hirshfeld's. A small v is a vacancy.", "notes": ["At the charge +2, r²SCAN+rVV10 didn't hold a further hole at the defect.", "At the charge -2, r²SCAN+rVV10 didn't hold a further electron at the defect."], "host_values": {"lattice_constants_Å": {"HSE06": [3.66], "r²SCAN+rVV10": [3.655], "rev-vdW-DF2": [3.683]}, "bonds_in_HSE06_Å": {"Sn–S": [2.56]}, "band_gap_eV": {"HSE06": 2.52, "screened hybrid": 3.58, "r²SCAN+rVV10": 1.95, "rev-vdW-DF2": 1.48, "r²SCAN+rVV10 with spin–orbit coupling": 1.96, "G₀W₀ from r²SCAN, on HSE06's structure": 3.38}, "valence_band_from_the_vacuum_eV": {"HSE06": -7.44, "screened hybrid": -8.03, "r²SCAN+rVV10": -7.11, "rev-vdW-DF2": -6.95, "r²SCAN+rVV10 with spin–orbit coupling": -7.11}, "static_screening_length_in_r²SCAN+rVV10_Å": 46.2, "carriers_trapped_by_the_perfect_sheet": {"about": "In the same cells and methods, the sheet with no defect was searched for a pair of holes or of electrons that traps itself, from joined atoms and broken bonds, and in HSE06 for a single carrier, from a few distortions. A positive depth means that they are lower trapped than in the band, and a negative one that the state is metastable. No barrier to trapping was calculated, and none of this was checked against a measurement.", "states": [{"carriers": "two holes", "structure_in_HSE06": "Of the host's atoms, these have drawn together: S–S from 3.66 to 2.11 Å. Of the host's atoms, these have drawn apart: S–Sn from 2.56 to 3.73 Å and S–Sn from 2.56 to 3.74 Å. The sheet bends by 0.2 Å across the cell.", "transition": "(+2/0)", "above_the_valence_band_eV": {"HSE06": 0.08, "screened hybrid": 0.51, "r²SCAN+rVV10": -0.37}}]}, "formation_energy_eV_per_formula_unit": {"HSE06": -1.36, "r²SCAN+rVV10": -1.38, "rev-vdW-DF2": -1.11}}, "formation_energy_when_neutral_eV": {"from solid Br (Cmce)": {"HSE06": 0.84, "r²SCAN+rVV10": 0.86, "rev-vdW-DF2": 0.78}}, "energy_released_as_the_free_neutral_atom_joins_the_sheet_eV": {"HSE06": 0.34, "r²SCAN+rVV10": 0.62, "rev-vdW-DF2": 0.77}, "charge_with_the_Fermi_level_at_mid_gap": {"HSE06": "+1", "screened hybrid": "+1", "r²SCAN+rVV10": "+1", "rev-vdW-DF2": "+1"}, "charges_stable_within_the_gap": {"HSE06": [1, 0, -1], "screened hybrid": [1, 0, -1]}, "charge_transition_levels": [{"transition": "(+1/0)", "from_the_vacuum_eV": {"HSE06": -5.83, "screened hybrid": -5.95, "r²SCAN+rVV10": -5.95, "rev-vdW-DF2": -5.98, "r²SCAN+rVV10 with spin–orbit coupling": -5.96}, "above_the_valence_band_eV": {"HSE06": 1.61, "screened hybrid": 2.07, "r²SCAN+rVV10": 1.16, "rev-vdW-DF2": 0.96, "r²SCAN+rVV10 with spin–orbit coupling": 1.15}, "below_the_conduction_band_eV": {"HSE06": 0.91, "screened hybrid": 1.51, "r²SCAN+rVV10": 0.79, "rev-vdW-DF2": 0.52, "r²SCAN+rVV10 with spin–orbit coupling": 0.8}}, {"transition": "(0/-1)", "from_the_vacuum_eV": {"HSE06": -5.1, "screened hybrid": -5.15, "r²SCAN+rVV10": -5.26, "rev-vdW-DF2": -5.48, "r²SCAN+rVV10 with spin–orbit coupling": -5.26}, "above_the_valence_band_eV": {"HSE06": 2.35, "screened hybrid": 2.87, "r²SCAN+rVV10": 1.86, "rev-vdW-DF2": 1.46, "r²SCAN+rVV10 with spin–orbit coupling": 1.86}, "below_the_conduction_band_eV": {"HSE06": 0.18, "screened hybrid": 0.71, "r²SCAN+rVV10": 0.1, "rev-vdW-DF2": 0.02, "r²SCAN+rVV10 with spin–orbit coupling": 0.1}}], "agreement_of_the_methods": "HSE06, r²SCAN+rVV10 and rev-vdW-DF2 agree on the sign of the formation energy from the elements, and span 0.08 eV, or 9% of the largest. HSE06, screened hybrid, r²SCAN+rVV10 and rev-vdW-DF2 agree on its charge at mid-gap. From the vacuum, the 4 functionals' (+1/0) levels span 0.15 eV, or 6% of HSE06's gap. From the vacuum, the 4 functionals' (0/-1) levels span 0.38 eV, or 15% of HSE06's gap.", "states": [{"charge": 1, "method": "HSE06", "net_spin_μB": 0, "structure": "One Br lies 2.12 Å beyond the sheet's outer plane of atoms, in line with a site of S along the normal, with 1 S at 2.15 Å.", "Bader_charges_e": ["Br +0.05"], "one_electron_levels_in_the_gap_eV": {"HSE06": [], "r²SCAN+rVV10 with spin–orbit coupling": []}, "charge_correction_eV": 0.65, "nearest_atoms": ["Br 0.00 0.00 3.57", "S 0.00 0.00 1.42", "S 1.82 -3.18 1.45", "S -1.82 -3.19 1.45", "S -3.67 0.02 1.45", "S 3.67 0.02 1.45", "S -1.85 3.17 1.45", "S 1.85 3.17 1.45", "Sn 0.00 -2.27 -0.05", "Sn -1.97 1.14 -0.05", "Sn 1.97 1.14 -0.05"]}, {"charge": 0, "method": "HSE06", "net_spin_μB": 1, "structure": "One Br lies 2.53 Å beyond the sheet's outer plane of atoms, leaning from its nearest atom, with 1 S at 2.65 Å.", "largest_moments_μB": ["Br 0.64", "S 0.21"], "Bader_charges_e": ["Br -0.21"], "one_electron_levels_in_the_gap_eV": {"HSE06": ["0.70: up, filled, 51% on S, 44% on Br, 6% on Sn", "0.12 (×2): down, filled, 65% on Br, 32% on S", "2.46: down, empty, 55% on S, 25% on Sn, 19% on Br"], "r²SCAN+rVV10 with spin–orbit coupling": ["0.08: filled", "0.17: filled", "0.33: filled", "0.84: filled", "1.83: empty"]}, "nearest_atoms": ["Br 0.00 0.00 3.98", "S 0.68 0.39 1.45", "S -3.00 0.38 1.46", "S -1.16 -2.80 1.46", "Sn -1.19 1.45 0.01", "Sn 0.67 -1.76 0.01"], "next_states_found": [{"higher_by_eV": {"HSE06": 0.47}, "net_spin_μB": 1, "structure": "One Br lies 2.13 Å beyond the sheet's outer plane of atoms, in line with a site of S along the normal, with 1 S at 2.16 Å."}]}, {"charge": -1, "method": "HSE06", "net_spin_μB": 0, "structure": "One Br lies 2.25 Å beyond the sheet's outer plane of atoms, in line with a site of S on the sheet's far side along the normal, with 3 S at 3.12 Å. No covalent bond's length joins the Br to the sheet.", "Bader_charges_e": ["Br -0.57"], "one_electron_levels_in_the_gap_eV": {"HSE06": ["1.45 (×2): filled, 74% on Br, 21% on S, 6% on Sn", "1.46: filled, 80% on Br, 17% on S"], "r²SCAN+rVV10 with spin–orbit coupling": ["1.01 (×2): filled", "1.34 (×2): filled", "1.44 (×2): filled"]}, "charge_correction_eV": 0.74, "nearest_atoms": ["Br 0.00 0.00 3.78", "S 1.89 1.09 1.55", "S -1.89 1.09 1.55", "S 0.00 -2.18 1.55", "Sn 0.00 2.11 0.14", "Sn 1.83 -1.06 0.14", "Sn -1.83 -1.06 0.14"], "next_states_found": [{"higher_by_eV": {"HSE06": 0.15}, "net_spin_μB": 0, "structure": "One Br lies 2.47 Å beyond the sheet's outer plane of atoms, in line with a site of Sn along the normal, with 3 S at 3.25 Å and 1 Sn at 3.78 Å. No covalent bond's length joins the Br to the sheet."}]}], "run_times": ["r²SCAN+rVV10 single point in our DFT code (36 atoms): 12 s on 4 vCPUs (AMD EPYC).", "r²SCAN+rVV10 rough relaxations of the search, up to eight in turn, in our DFT code, 17 runs (37 atoms): 58 to 6,538 s each on 4 vCPUs (AMD EPYC 9755).", "relaxations with a learned potential, and not DFT (37 atoms): 2 s on one shared H100.", "r²SCAN+rVV10 single point in our DFT code, 5 runs (108 to 109 atoms): 27 to 137 s each on 16 vCPUs (AMD EPYC, AMD EPYC 9755).", "r²SCAN+rVV10 relaxation in our DFT code, 10 runs (109 atoms): 100 to 5,236 s each on 16 vCPUs (AMD EPYC 9755).", "HSE06 single point in our DFT code (108 atoms): 14 s on one H100.", "HSE06 relaxation in our DFT code, 10 runs (109 atoms): 13 to 45 s each on one H100.", "HSE06 search for a lower electronic state in our DFT code, 3 runs (109 atoms): 30 to 39 s each on one H100.", "r²SCAN+rVV10 search for a lower electronic state in our DFT code, 3 runs (109 atoms): 188 to 297 s each on 16 vCPUs (AMD EPYC 9755).", "screened hybrid single point in our DFT code (108 atoms): 26 s on one H200.", "screened hybrid single point with a search for a lower electronic state in our DFT code, 3 runs (109 atoms): 35 to 80 s each on one H100.", "rev-vdW-DF2 single point in our DFT code (108 atoms): 23 s on 16 vCPUs (AMD EPYC).", "rev-vdW-DF2 relaxation with a search for a lower electronic state in our DFT code, 3 runs (109 atoms): 105 to 322 s each on 16 vCPUs (AMD EPYC 9755).", "r²SCAN+rVV10 spin–orbit single point in our DFT code (108 atoms): 13 s on one H200.", "r²SCAN+rVV10 spin–orbit single point with a search for a lower electronic state in our DFT code, 3 runs (109 atoms): 12 to 28 s each on one H100."]}